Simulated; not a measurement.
{"film": "amorphous In–Zn oxide (In:Zn = 5:1)", "defect": "one N in place of an O", "series": "N atoms in place of O in amorphous In–Zn oxide (In:Zn = 5:1), from site to site", "method": "Plane-wave PAW DFT in our DFT code, at the one k-point (¼, ¼, ¼) and at the film's own fixed lattice. r²SCAN found the structures, with the middle of a smooth cutoff at 330 eV in the searches and then at 540 eV. HSE06, DD-PBE0 and HISS are single points at those structures, at 510 eV. DD-PBE0 has 1/ε∞ = 0.244 of exact exchange, by the film's calculated ε∞, and HISS is a double range-separated hybrid. An even number of electrons was relaxed without spin, and then tested for a lower magnetic state in r²SCAN, but not in the hybrids. \"HSE06, relaxed\" is no single point, but has each structure converged again in HSE06. At each charge DFT relaxed starting structures about the site. Where a first round of those gave a form of the wanted sort, with an even number of electrons, a learned potential proposed more. The lowest form of that sort was taken, which needn't be the lowest in the cell. Where hops were searched, it then settled, step by step, into any lower minimum that it reaches with its charge kept, either over less than 0.2 eV or, if that minimum is no hop away, by a way no higher than its lowest hop. The film wasn't annealed about it. At −1 it's the ion N³⁻ at the chosen O's site, or within 2.5 Å of it. At 0 that N has one hole, and at +1 it's bonded to a neighbouring O, wherever the two then lie. A lone N with two holes, or one that is bonded to several O, wasn't searched. A single hole counts as trapped if two atoms have at least 0.45 of its spin in r²SCAN, by Hirshfeld's moments. r²SCAN tends to spread a hole, and to distort the film too little about it. It may find none where a hybrid would, and the hybrids' single points may bind one too weakly. That, or a missed form, would make the correlation energy U too low. A formation energy has the Fermi level at the same method's conduction edge, counts N from ½N₂ and O from ½O₂ at rest, and has Kumagai and Oba's correction for a charge's images. A level (q/q′) is the Fermi level at which those charges' lowest forms tie. Unless they say otherwise, levels are counted from the same method's conduction edge in the perfect cell, with its atoms at rest, so a positive one is in the band. The valence edge is that cell's highest filled level, and a level under it means that the holes would rather be in the band. Two charges' forms may lie at different places, and what is calculated from both then includes the energy of that move. The edges are from a 2×2×2 mesh through Γ. Electrons that spread over more than a quarter of the atoms are the band's, and give no value. Atoms' charges and spins, lengths and harmonic wavenumbers are r²SCAN's, the last with all but the defect's own atoms held. A free energy adds the ideal gases, those atoms' modes and an O₂'s spin states, less the chosen O's three modes for each O of the film that those atoms include or replace, and no other change in the film's vibrations or edges. To see whether the glass itself had relaxed, each of r²SCAN's forms was undone and relaxed, which can miss a gain. A form one hop away wasn't, and may include one. It's the end of a hop that was recorded, and others may end lower. In, Ga and Zn count as bonded to O, F or N within 2.65, 2.35 and 2.5 Å, and to Cl within 0.35 more. Two anions are bonded within 2.1 Å, or 2.3 with Cl. A metal's count of O leaves out an added O₂. Its bond to O is broken or made if it passes that length by 0.15 Å on both sides. Coordinates are in Å from the middle of the defect's anions, or from the O that has most of a lone hole, as are a form's distances to the chosen site and to other forms. The film's change leaves out any atom that is added or taken out, with its bonds.", "film's_making": "The film is modelled by 7 cubic, periodic and stoichiometric cells of 174 atoms, with no surface and no hydrogen of their own. A learned potential cooled each from a melt, at 30 K/ps from 1,900 to 700 K, at no pressure. Most compositions were cooled more slowly, but those like this one then tend to crystallise. 1 more of this film's cells was dropped for beginning to crystallise. r²SCAN relaxed the cells to zero pressure, though a cube keeps a shear stress of about 1 GPa, and aged them: it put a vacancy (neutral, and +2) or a proton at each O, or a hydride beside each metal atom, relaxed, undid that and relaxed again, and kept any form that was over 0.04 eV lower with no O–O or metal–metal bond. A wider search can still find lower ones. A sputtered or ALD film isn't made so, and its structure may differ.", "known_errors": "At 30 sites of ten such defects in three compositions, r²SCAN's search was repeated with up to twice the starts and other random shakes. Of their 55 forms, 51 kept their energy within 0.05 eV. The other four differed by 0.3 to 0.5 eV (20 to 35% of r²SCAN's mean gap), two each way, so a search can miss a lower form. In cells four times as large, relaxed again in r²SCAN at the lower cutoff and with no new search, 55 formation energies moved by 0.13 eV, and 39 levels by 0.12 (root mean squares; both about 9% of that gap). Those of charged added O, of two holes and of two trapped electrons moved by up to 0.5. At the same structures, 16 r²SCAN levels differed in VASP by 0.04 eV, and 47 formation energies by 0.08 (root mean squares; 3 and 6% of that gap). From each method's conduction edge, 27 two-electron levels of added O, and of N, F or Cl in an O's place, lay on average 0.60 eV higher in r²SCAN than in the RPA with G₀W₀'s edge, and 0.42 higher in HSE06 (20 and 14% of G₀W₀'s gap). DD-PBE0's and HISS's differed from the RPA's by 2 and 4% of it (root mean squares).", "lab_check": "No energy or level of this defect in an amorphous film was compared with a measurement, so those and their trends with composition are unchecked. In crystals, the enthalpies of making Zn₃N₂, GaN and InN from their metals' oxides and N₂, with O₂ given off, were compared with measured ones, at 298 K and with r²SCAN's harmonic modes. HSE06's were 8% too low (0.39 eV for each N; a root mean square), which misses our bar of 0.2 eV, DD-PBE0's 8%, r²SCAN's 6% and HISS's 3%. HSE06's changes between metals were off by 22% of the measured changes, within our bar of 50%. In crystalline ZnO, the (0/−1) level's depth under the conduction edge was compared with a measured optical threshold. HSE06's was 45% too shallow (0.95 eV), which misses our bar of 0.3 eV, r²SCAN's 72%, DD-PBE0's 30% and HISS's 27%, though a threshold can overstate a level's depth. There HSE06 puts most of the neutral form's hole on N, as is observed. The level's change between oxides is unchecked. HSE06's gap of amorphous InGaZnO₄ is 21% under measured ones, and DD-PBE0's and HISS's are 8 to 9% over.", "cell": {"atoms": "In60 Zn12 O102", "side_Å": 13.26, "film's_density_g/cm³": 6.63}, "site": "cell 7, site 89 (In3), an O that was chosen at random, apart from its cell's others, though its defect then led to a lower form of the cell", "that_O_in_the_perfect_film": {"its_metals_(and_how_many_O_each_has)": "In at 2.09 Å (6 O), In at 2.14 Å (6 O), In at 2.19 Å (5 O)", "Bader_charge_e": -1.27, "electron's_potential_energy_over_the_mean_at_O_eV": 0.54, "atoms_within_3.5_Å_of_it_xyz": "O 0.00 0.00 0.00; In 0.69 -0.18 -1.96; In -1.88 -1.01 -0.12; In 0.02 2.18 0.18; O -1.58 -1.34 2.00; O -1.23 1.86 1.82; O -0.33 2.07 -1.99; In -0.38 0.22 2.89; O -1.51 -0.73 -2.41; O 1.62 -2.08 -1.42; O -2.89 0.80 -0.23; In 0.23 -2.69 1.35; O 2.06 2.36 0.49; O 1.14 -1.37 2.64; O -0.87 -3.15 -0.34; O 2.78 0.35 -1.81; In -2.41 1.41 -2.10"}, "cell's_gap_eV": {"r²SCAN": 0.87, "HSE06": 1.84, "DD-PBE0": 2.47, "HISS": 2.76, "HSE06, relaxed": 1.94}, "calculated_static_permittivity_in_the_correction": 15.4, "charges": [{"charge": "+1", "starting_structures": "42", "it_is": "N bonded to an O", "bonds": ["O–N at 1.528 Å"], "its_anions": [{"atom": "O", "its_metals_(and_how_many_O_each_has)": "In at 2.16 Å (5 O), In at 2.29 Å (5 O)", "Bader_charge_e": -0.89}, {"atom": "N", "its_metals_(and_how_many_O_each_has)": "In at 2.14 Å (5 O), In at 2.17 Å (4 O), In at 2.22 Å (5 O)", "Bader_charge_e": -0.91}], "from_the_chosen_site_Å": 3.06, "film's_change": {"furthest_move": "O by 2.38 Å", "move_over_0.5_Å": "7 O and 1 Zn", "bonds_broken": "5 In–O and 2 Zn–O", "bonds_made": "2 In–O and 1 Zn–O"}, "atoms_within_3.5_Å_xyz": "O -0.47 0.42 -0.43; N 0.47 -0.42 0.43; In -0.14 -1.65 -1.32; In -0.23 -0.26 2.47; In -0.77 2.33 0.54; In 2.40 0.49 0.60; O -1.93 -2.31 -0.42; Zn -2.95 -0.81 0.42; O 1.35 2.80 0.44; O -1.19 1.65 2.46; O -1.97 -1.45 2.08; O 1.52 -1.57 -2.59; O -3.19 1.10 0.34; O 3.09 0.65 -1.40; O 1.58 1.07 2.90; O -1.30 2.91 -1.40", "its_own_atoms'_wavenumbers_cm⁻¹": [788, 541, 517, 399, 259, 173], "highest_filled_Kohn–Sham_level,_where_it's_over_the_valence_edge_and_lies_at_the_defect,_from_the_conduction_edge_eV": {"r²SCAN": -0.35, "HSE06": -1.24, "DD-PBE0": -1.87, "HISS": -2.09}, "formation_energy_eV": {"r²SCAN": 4.52, "HSE06": 4.42, "DD-PBE0": 4.72, "HISS": 4.9}, "of_which_the_images'_correction_in_r²SCAN_eV": 0.09, "to_add_for_a_free_energy_eV": {"against": "1 bar of N₂ and 0.2 bar of O₂"}}, {"charge": "0", "starting_structures": "8, of which 2 shared their charge with a band, or had no bond to hold it", "its_anions": [{"atom": "N", "its_metals_(and_how_many_O_each_has)": "In at 2.15 Å (5 O), In at 2.21 Å (5 O), In at 2.23 Å (4 O)", "Bader_charge_e": -1.14, "spin": 0.77}], "atoms_with_at_least_0.1_of_the_hole's_spin": [{"atom": "N", "its_metals_(and_how_many_O_each_has)": "In at 2.15 Å (5 O), In at 2.21 Å (5 O), In at 2.23 Å (4 O)", "Bader_charge_e": -1.14, "spin": 0.77, "is_the_defect's_own_atom": true}], "from_the_chosen_site_Å": 0.07, "film's_change": {"furthest_move": "O by 0.29 Å"}, "atoms_within_3.5_Å_xyz": "N 0.00 0.00 0.00; In 0.68 -0.19 -2.03; In -1.89 -1.12 -0.20; In 0.07 2.22 0.11; In -0.39 0.19 2.71; O -1.23 1.90 1.73; O -1.64 -1.40 1.94; O -0.36 2.07 -2.06; O -2.87 0.72 -0.29; O -1.54 -0.77 -2.48; O 1.61 -2.09 -1.47; In 0.20 -2.80 1.30; O 1.11 -1.42 2.53; O 2.11 2.40 0.37; O -0.89 -3.23 -0.40; O 2.79 0.33 -1.89", "formation_energy_eV": {"r²SCAN": 4.76, "HSE06": 4.78, "DD-PBE0": 4.78, "HISS": 4.87, "HSE06, relaxed": 4.77}}, {"charge": "−1", "starting_structures": "25", "it_is": "a nitride ion", "its_anions": [{"atom": "N", "its_metals_(and_how_many_O_each_has)": "In at 2.13 Å (4 O), In at 2.13 Å (5 O), In at 2.24 Å (4 O), In at 2.31 Å (4 O)", "Bader_charge_e": -1.52}], "from_the_chosen_site_Å": 0.21, "film's_change": {"furthest_move": "In by 0.87 Å", "move_over_0.5_Å": "1 In and 1 O", "bonds_broken": "2 In–O", "bonds_made": "1 In–O"}, "atoms_within_3.5_Å_xyz": "N 0.00 0.00 0.00; In -2.00 -0.72 -0.01; In 0.60 -0.02 -2.04; In 0.67 -2.04 0.63; In 0.02 2.30 0.07; In -0.39 0.42 2.75; O 1.61 -2.01 -1.42; O -1.19 2.15 1.73; O 1.07 -1.22 2.53; O -2.04 -0.74 2.12; O -0.35 2.22 -2.11; O -1.59 -0.50 -2.60; O -2.97 1.09 -0.35; O -0.83 -3.15 -0.43; O 2.07 2.57 0.34; O 2.74 0.45 -1.90", "its_own_atoms'_wavenumbers_cm⁻¹": [555, 482, 460], "highest_filled_Kohn–Sham_level,_where_it's_over_the_valence_edge_and_lies_at_the_defect,_from_the_conduction_edge_eV": {"r²SCAN": -0.4, "HSE06": -1.2, "DD-PBE0": -1.83, "HISS": -1.96, "HSE06, relaxed": -1.31}, "formation_energy_eV": {"r²SCAN": 4.92, "HSE06": 4.77, "DD-PBE0": 4.5, "HISS": 4.71, "HSE06, relaxed": 4.73}, "of_which_the_images'_correction_in_r²SCAN_eV": 0.09, "to_add_for_a_free_energy_eV": {"against": "1 bar of N₂ and 0.2 bar of O₂", "100 °C": -0.06}}], "between_the_charges'_forms_in_r²SCAN_Å": {"+1 and 0": 3.1, "+1 and −1": 3.1, "0 and −1": 0.2}, "levels_from_the_conduction_edge_eV": {"(+1/−1)": {"r²SCAN": 0.2, "HSE06": 0.17, "DD-PBE0": -0.11, "HISS": -0.1}, "(+1/0)": {"r²SCAN": 0.24, "HSE06": 0.35, "DD-PBE0": 0.06, "HISS": -0.04}, "(0/−1)": {"r²SCAN": 0.16, "HSE06": -0.01, "DD-PBE0": -0.28, "HISS": -0.16, "HSE06, relaxed": -0.05}}, "those_levels_over_the_valence_edge_eV": {"(+1/−1)": {"r²SCAN": 1.07, "HSE06": 2.02, "DD-PBE0": 2.36, "HISS": 2.66}, "(+1/0)": {"r²SCAN": 1.1, "HSE06": 2.19, "DD-PBE0": 2.53, "HISS": 2.72}, "(0/−1)": {"r²SCAN": 1.03, "HSE06": 1.84, "DD-PBE0": 2.19, "HISS": 2.6, "HSE06, relaxed": 1.9}}, "correlation_energy_U,_the_second_electron's_level_less_the_first's_eV": {"r²SCAN": -0.08, "HSE06": -0.36, "DD-PBE0": -0.34, "HISS": -0.12}, "stablest_of_these_charges_at_the_conduction_edge,_before_any_hop": {"r²SCAN": "+1", "HSE06": "+1", "DD-PBE0": "−1", "HISS": "−1"}, "those_methods_agree_on_it": false, "repeats": [{"method": "r²SCAN in VASP 6.6.1, with its usual PAW potentials (In_d, Ga_d, Zn, O and N), at 600 eV and at the same k-point and structures. Where a filled level lies within 0.5 eV of the conduction edge, the lower of a singlet and a triplet is taken. A charged cell's PBEsol start warns of BRMIX, as it begins from neutral atoms. The gases, the alignment, the gap and the edge are VASP's own, the last two from a run at Γ alone.", "cell's_gap_eV": 0.84, "formation_energy_by_charge_eV": {"+1": 4.57, "−1": 4.85}, "level_(+1/−1)_from_the_conduction_edge_eV": 0.14}], "notes": ["Adding this defect and undoing it lowered the cell by 0.36 eV in r²SCAN, so the search began again from the lower cell, in which the chosen O may have moved, and all values are counted from that.", "At charge +1, relaxing in HSE06 led to another structure, with a move of 0.6 Å, so that has no value."], "note_on_the_runs": "A run of rough relaxations has up to four, with the time of all and the steps of the longest.", "run_times": ["rough r²SCAN relaxations of a search, in our DFT code, 61 runs (174 atoms): 80 to 2,809 s each on 4 vCPUs (AMD EPYC, Intel Xeon).", "relaxations with a learned potential, and not DFT, 4 runs (174 atoms): 5 to 8 s each on one shared H100.", "r²SCAN relaxation and single point, in our DFT code, 5 runs (174 atoms): 251 to 420 s each on 8 vCPUs (AMD EPYC, Intel Xeon).", "single points in HSE06, DD-PBE0, HISS, with the search for lower states, in our DFT code, 4 runs (174 atoms): 40 to 107 s each on one H100.", "HSE06 relaxation and single point, in our DFT code, 4 runs (174 atoms): 22 to 51 s each on one H100.", "r²SCAN force constants by finite differences, in our DFT code, 3 runs (174 atoms): 423 to 1,368 s each on 8 vCPUs (Intel Xeon).", "the molecule N₂ in each method, with its modes, in our DFT code (2 atoms): 167 s on 8 vCPUs (AMD EPYC).", "the molecule O₂ in each method, in our DFT code (2 atoms): 76 s on one H200.", "rough r²SCAN relaxations of a search, in our DFT code (174 atoms): 8 s on one H200.", "single points in r²SCAN, HSE06, DD-PBE0, HISS, with the search for lower states, in our DFT code (174 atoms): 139 s on one H100.", "single points in HSE06, with the search for lower states, in our DFT code (174 atoms): 42 s on one H100.", "r²SCAN relaxation and single point, in our DFT code (174 atoms): 17 s on one H200."]}